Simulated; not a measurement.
{"formula": "CeIr2Si2", "space_group": "P4/nmm", "property": "magnetic ground state among collinear orders", "method": {"name": "r²SCAN", "program": "dft", "known_error": "On compounds of Ce, Yb and the actinides in our tests, it told rightly whether a magnet has a net moment or is an antiferromagnet in 29 of 41, and gave moments to 30 of 43 that have no magnetic order."}, "notes": ["The moments are spins alone, and a site's is that within a sphere whose radius is about 0.4 of its atom's shortest bond.", "The values with spin–orbit coupling rest on a further run, with no atom moved and the spins started along c. All the others leave it out. A small change in Ce's spin doesn't show that the coupling matters little.", "r²SCAN leaves the 4f electron of trivalent Ce at the Fermi level, which can make an insulator a metal. A partly filled 4f shell has several states in r²SCAN, and a calculation can end in one that is up to 0.1 eV per atom above the lowest.", "r²SCAN can give a metal moments that are too large, or that the real one lacks, and can choose the wrong order.", "The moment on Ce is the spin alone, without the orbital moment, which opposes the spin and is usually larger."], "caution": "Some of these results are doubtful; see the notes after them.", "values": {"magnetic_order": "antiferromagnetic", "kind_of_order_is_decided_in_this_method": false, "net_moment_μB_per_formula_unit": 0.0, "site_moments_μB": {"Ce": [0.65, -0.65]}, "with_spin_orbit": {"sizes_of_spin_moments_μB": {"Ce": 0.59}}, "without_it_on_the_same_k_points": {"sizes_of_spin_moments_μB": {"Ce": 0.66}}, "list_of_orders": [{"order": "parallel spins", "energy_meV_per_magnetic_atom": 0}, {"order": "the ground state's order (spins opposed in none of the Ce–Ce pairs at 4.16 Å, all at 5.63 Å, none at 5.85 Å and none at 5.88 Å)", "energy_meV_per_magnetic_atom": 0.9}, {"order": "spins opposed in half of the Ce–Ce pairs at 4.16 Å, half at 5.63 Å, half at 5.85 Å and all at 5.88 Å", "energy_meV_per_magnetic_atom": 8.7}, {"order": "spins opposed in half of the Ce–Ce pairs at 4.16 Å, half at 5.63 Å, half at 5.85 Å and half at 5.88 Å", "energy_meV_per_magnetic_atom": 9.6}, {"order": "spins opposed in all of the Ce–Ce pairs at 4.16 Å, half at 5.63 Å, half at 5.85 Å and none at 5.88 Å", "energy_meV_per_magnetic_atom": 10.5}]}, "structure": {"origin_choice": 2, "cell": {"a": 4.157, "c": 9.859}, "sites": [["Ce", "2c", 0.25, 0.25, 0.2564], ["Ir", "2a", 0.75, 0.25, 0], ["Ir", "2c", 0.25, 0.25, 0.6274], ["Si", "2b", 0.75, 0.25, 0.5], ["Si", "2c", 0.25, 0.25, 0.8708]], "relaxed_in": "r²SCAN", "starting_structure": "a calculated one from the Materials Project"}, "ground_state": {"method": "r²SCAN", "program": "dft", "energy_above_hull_meV_per_atom": 0}, "notes_on_the_results": {"notes": ["By their coarse meshes of k-points, the list's energies can be several meV off.", "The magnetic order is undecided, since the lowest states are too close to rank with confidence. One of them has a net moment of 0.7 μB per formula unit, and the values are for another. Spins are parallel out to 4.16 Å, and opposed in all of the Ce–Ce pairs at 5.63 Å and in none at 5.85 Å. The spins form (001) layers 4.8 to 5.1 Å apart, two up and two down.", "This is the lowest state found from eight collinear starts. The list's distances and energies, per Ce, are from rougher runs with fewer k-points, on the structure relaxed from parallel spins. With the full k-points, and relaxed only where that promised a gain, this state lies 0.9 meV per Ce below parallel spins. Relaxing this order promised next to no gain, so its structure is the one to which the parallel start relaxed. The list leaves out further states, from +15.2 up."]}}